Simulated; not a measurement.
{"formula": "C2H4N4", "space_group": "Cc", "property": "spin–orbit splittings at the band edges", "method": {"name": "r²SCAN with spin–orbit coupling", "program": "dft", "known_error": "In our tests on 11 semiconductors with no atom heavier than tellurium, r²SCAN's split-off energies were typically 5% under the measured ones (in Carrier and Wei, arXiv:cond-mat/0403409), while its gaps are usually too narrow, and its spin splittings have had only one test against measurement (Sakano et al., arXiv:1205.3005)."}, "notes": ["The bands, and so the gap, were made self-consistent with spin–orbit coupling, with no atom moved.", "Coordinates of k are in the reciprocal axes of the conventional cell.", "The remaining notes are on the crystal's structure and ground state.", "In a crystal of molecules, the gap in r²SCAN+rVV10 was typically 35 to 45% narrower than by G₀W₀ in our tests."], "caution": "The crystal's structure or ground state is in some doubt; see the notes after the results.", "structure": {"cell": {"a": 4.513, "b": 12.582, "c": 7.067, "beta": 111.67}, "sites": [["C", "4a", 0, 0.0823, 0], ["C", "4a", 0.0581, 0.1956, 0.9722], ["H", "4a", 0.2052, 0.0347, 1.0062], ["H", "4a", -0.0489, 0.0709, 0.1384], ["H", "4a", 0.2941, 0.4459, 0.3712], ["H", "4a", 0.3551, 0.2206, 0.6647], ["N", "4a", 0.0538, 0.3689, -0.0047], ["N", "4a", 0.194, 0.3431, 0.8728], ["N", "4a", 0.201, 0.2362, 0.8548], ["N", "4a", 0.4669, 0.2222, 0.5583]], "relaxed_in": "r²SCAN+rVV10", "starting_structure": "a measured one from the Crystallography Open Database"}, "values": {"r²SCAN_gap_without_the_coupling_eV": 5.65, "r²SCAN_gap_with_the_coupling_eV": 5.65, "valence_top_at": "near k = (0, 0.5, 0)", "conduction_bottom_at": "Γ", "valence_spin_splitting_meV": 1, "conduction_spin_splitting_meV": 0, "conduction_spin_splitting_coefficient_α_eV_Å": "under 0.05"}, "ground_state": {"method": "r²SCAN+rVV10", "program": "dft", "energy_above_hull_meV_per_atom": 259, "magnetic_order": "none"}, "notes_on_the_results": {"notes": ["Without the coupling, neither edge is a threefold level that lies clear of the other bands, so no split-off energy is given.", "Spins at the valence edge: the band's two branches lie 1.1 meV apart. The edge is a valley away from the k-points at which time reversal makes them meet, so it has no linear coefficient.", "Spins at the conduction edge: the band's two branches lie within 1 meV of each other. Near Γ they have no splitting that is linear in k, or one with a coefficient under 0.05 eV Å.", "The remaining notes are on the crystal's structure and ground state.", "Its volume ends 10% smaller than in the measured structure from which it began. The calculation leaves out thermal and zero-point expansion.", "The crystal lies 259 meV per atom above another structure of this formula, a measured one (COD 4516261) in space group P2_1/c, made of separate C₃H₆N₆ molecules."]}, "run_times": {"this_property": ["r²SCAN single point (20 atoms, 48 k-points): 10 s on 4 vCPUs (AMD EPYC).", "r²SCAN single point (20 atoms, 192 k-points): 9 s on 16 vCPUs (AMD EPYC).", "r²SCAN single point with band energies (20 atoms, 48 k-points, bands at 119 k-points): 12 s on 16 vCPUs (AMD EPYC).", "r²SCAN single point with band energies (20 atoms, 48 k-points, bands at 25 k-points): 13 s on 4 vCPUs (AMD EPYC).", "r²SCAN+SOC single point with band energies (20 atoms, 48 k-points, with a search for the band edges over many further k-points): 21 s on 16 vCPUs (AMD EPYC).", "Together these used 13 vCPU-minutes."]}}